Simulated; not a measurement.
{"property": "core-level binding energies and their shifts (XPS)", "surface": "β-Si₃N₄(0001) with 6.0 F and 6.0 NH per nm²", "species": "ZrCl4 (zirconium tetrachloride), adsorbed whole. Its Zr is bonded to 1 F of the surface.", "structure_from": "r²SCAN+rVV10 in our DFT code relaxed it, after a search with a learned potential. It's the lowest structure found in which the adsorbate stays whole, and its reactions, which may lead lower, weren't searched for. In that functional it lies at -0.68 eV from the clean slab and the free adsorbate.", "series": ["Core levels after adsorption of compounds of Zr on β-Si₃N₄(0001) with 6.0 F and 6.0 NH per nm², changing the ligands", "Core levels after adsorption of the compounds MCl4 on β-Si₃N₄(0001) with 6.0 F and 6.0 NH per nm², changing the central atom M", "Core levels after adsorption of ZrCl4 on β-Si₃N₄(0001), changing how the surface is ended"], "slab": "The slab was cut from the bulk crystal, with five atomic planes. Its lowest layers are held at the bulk's places, and their cut bonds are capped with H. Its top was annealed with the learned potential PET-MAD-S 1.6, and r²SCAN+rVV10 then chose among several forms. Here its cell has 45 Si, 60 N, 27 H, 9 F, Zr and 4 Cl in all, on 1.50 nm², which makes 0.67 of the added species per nm². The crystal's own narrow channels run straight through the slab, to its held back. Its lowest empty level lies at its back.", "definition": "A binding energy is the energy that takes one electron out of that atom's core shell, with the other electrons relaxed and the nuclei held, as in the main line of an X-ray photoelectron spectrum (XPS). It counts from the clean face's vacuum level, with the substrate's own lines held where they are on the clean face, as spectra are aligned in practice. A measured spectrum counts from the sample's Fermi level, and so lies several eV lower, so it's the distances between the lines here, the substrate's included, that compare with one. A shift is this line less the other, so that a positive one is a higher binding energy. Its initial-state part is the change in the depth of the shell's Kohn–Sham level without a hole, and its final-state part is the rest, which is negative where the hole is better screened. Satellites, multiplets and vibrations are left out.", "method": "Plane-wave PAW DFT in VASP 6.6.1, in r²SCAN, HSE06 and PBEsol, all on that one structure, with a cutoff of 450 eV, real-space projectors, Gaussian smearing of 0.05 eV, the Γ point, and the Coulomb kernel cut off across the vacuum. The PAW files are Si_GW, N_GW, H, F, Zr_sv and Cl_GW. Each energy is the difference of two self-consistent total energies, with and without the hole (ΔSCF). The hole is spherical and has no spin, and the rest of the core is frozen. The runs have no spin. The electron leaves the slab. Our own classical correction turns the thin slab, with a hole in every cell, into a thick solid with one hole. It treats the hole as a charge in a layered dielectric (after Komsa and Pasquarello, Phys. Rev. Lett. 110, 095505, 2013), whose permittivity is the slab's own answer to a field in r²SCAN. With a hole the bands' fillings are held, with few or no empty bands, so VASP's warnings of too few bands and of their order are expected. The energy is minimised until a step gains under 3 meV, or for at most 16 steps (twice, if those still gain over 30), in PBEsol from the ground state's orbitals, and then in each other functional from the last one's. That aims at the state which grows out of the ground state, though where the hole pulls an empty level down, electrons can drift into it. Charges are Bader's, from critic2, and count the hole's own. They're only a rough guide to a shift, since a hole makes its atom's basin swell, and the border between two atoms of one element moves easily. So a species' gain of Bader electrons overstates what the hole draws from the slab, most of all where its atom is bonded to the surface. A bond here is a distance within about 0.4 Å of the sum of two covalent radii.", "scale": "The calculation gives only differences, so each functional is made to match one measured line of each element, which no shift depends on: Zr 3d5/2 at 178.8 eV from the Fermi level in zirconium (as given by the X-Ray Data Booklet), with HSE06 made to match r²SCAN on ZrCl4 gas instead; Cl 2p3/2 at 207.39 eV in HCl gas (as given by Beach, 1985); F 1s at 694.31 eV in HF gas (as given by Beach, 1985); N 1s at 405.52 eV in NH3 gas (as given by Jana and Herbert, 2023); Si 2p3/2 at 107.1 eV in SiH4 gas (our estimate from the 107.3 eV that Ozaki et al., 2016 give for Si 2p, which we take for the doublet's centre). ", "known_errors": "Our lab check was on OH, water and small molecules on oxides, half of them on TiO₂. r²SCAN missed 14 measured shifts between two lines of one element in one sample by 0.30 eV on average, or 11% of their mean size (HSE06 by 0.31 eV and PBEsol by 0.29 eV), and by 1.1 at most, and had the right sign in 14 of the 14 of 0.2 eV or more. It missed 4 distances between lines of unlike elements by 0.34 eV on average, or 0.16% (HSE06 by 0.26 eV and PBEsol by 0.53 eV), and by 0.5 at most. That met our own marks. It had no case like this one, with such a species on this sort of substrate, so these values' errors may be larger. A transition metal's own line in a compound is less sure: r²SCAN missed 6 measured shifts of Ti, Cr, Fe and Co between gases by 0.45 eV on average, or 18% (HSE06 by 0.30 eV). The scale of Zr is set in a metallic crystal, and carries over to other materials less well. On such scales r²SCAN's binding energies of gases were off from measurements by -0.1 to +0.1 eV for Sn, -1.2 to -0.3 eV for Ti, -1.1 to -0.3 eV for Cr, +0.3 to +0.4 eV for Fe and +0.2 to +0.9 eV for Co (at most 0.3%), and no other element was tested. A distance between such a line and another element's has that error too, and shifts between like compounds should be surer. On the molecules by which we chose the PAW files, r²SCAN's shifts differed on average from those of all-electron PySCF, whose whole core relaxes, by 0.05 eV for Zr (2%; 4 molecules; 0.05 eV in the final-state part alone), 0.09 eV for Cl (3%; 7 molecules; 0.03 eV in the final-state part alone), 0.03 eV for F (3%; 8 molecules; 0.01 eV in the final-state part alone), 0.04 eV for N (1%; 8 molecules; 0.02 eV in the final-state part alone) and 0.18 eV for Si (7%; 6 molecules; 0.11 eV in the final-state part alone). In tests on a few insulators and semiconductors, a line moved by 0.03 eV on average and 0.16 at most with the holes twice as far apart, at the same coverage (21 holes, in PBEsol); by 0.03 eV on average and 0.10 at most with a thicker slab (9 holes, in PBEsol); by 0.01 eV on average and 0.08 at most with a finer k-mesh (15 holes, in PBEsol); by 0.03 eV on average and 0.13 at most with a cutoff of 600 eV and exact projectors (9 holes, in r²SCAN). Between our thin slabs of one compound, the distance of the substrate's own lines from each other varies by up to about 0.4 eV (0.7 in SrTiO₃). No shift of a surface species from a free molecule was checked against measurements, and such a one also has the error of the face's vacuum level. The lines are for this coverage, and include the field of the species in the other cells. In three PBEsol tests outside metals, a quarter of the coverage moved a line by 0.14 to 0.37 eV, or 14 to 27% of the species' change to the vacuum level. A line also depends on its structure: bonds 0.02 Å shorter moved one molecule's Hf 4f by 0.22 eV.", "substrate": {"about": "Its own lines are of a hole on one atom near the clean slab's middle, which is only 4 Å under its outermost atoms, moved by their initial-state shifts to the mean of that element's atoms there.", "binding_energy_eV": {"Si 2p3/2": {"r²SCAN": 106.79, "HSE06": 106.86, "PBEsol": 106.63}, "N 1s": {"r²SCAN": 402.71, "HSE06": 402.8, "PBEsol": 402.81}}, "standard_deviation_of_those_atoms'_levels_in_r²SCAN_eV": {"Si": 0.01, "N": 0.11}, "electronic_permittivity_in_the_slab's_middle_in_r²SCAN": 4.0, "change_of_the_vacuum_level_from_the_clean_face's_in_r²SCAN_eV": 0.42}, "lines": [{"line": "Zr 3d5/2", "atom": "Zr1", "which_is": "Zr in ZrCl4, bonded to 4 Cl, and to F of the surface", "atoms_like_it_with_itself": 1, "bond_lengths_ang": {"Cl": [2.32, 2.34, 2.34, 2.37], "surface F": [2.42]}, "height_over_the_clean_face's_outermost_heavy_atom_ang": 2.4, "rerun": "So r²SCAN and HSE06 were run again from r²SCAN's own ground state, which stops sooner, with less of that transfer, and those are the values here. Where a transfer is real, the first value may be the better one. PBEsol's correction for the images takes the new dipole too. At first r²SCAN gave 188.03 eV.", "doubt": "Its energy was slow to settle, probably as electrons drifted into a level that the hole pulls down. So every functional's value may include some or all of that transfer, and a measured line may be split, or lie higher. ", "binding_energy_eV": {"r²SCAN": 188.24, "HSE06": 188.24, "PBEsol": 187.79}, "shifts": [{"from": "free ZrCl4's Zr bonded to 4 Cl", "eV": {"r²SCAN": -1.11, "HSE06": -1.11, "PBEsol": -1.16}, "initial-state_part_in_r²SCAN_eV": -0.23, "final-state_part_in_r²SCAN_eV": -0.88}], "in_r²SCAN": {"bader_charge_without_and_with_the_hole_e": [2.37, 2.3], "species'_gain_of_bader_electrons_with_the_hole": 0.1, "correction_for_the_hole's_images_already_included_eV": 2.5}}, {"line": "Cl 2p3/2", "atom": "Cl2", "which_is": "Cl in ZrCl4, bonded to Zr", "atoms_like_it_with_itself": 4, "bond_lengths_ang": {"Zr": [2.34]}, "height_over_the_clean_face's_outermost_heavy_atom_ang": 2.0, "binding_energy_eV": {"r²SCAN": 204.62, "HSE06": 204.63, "PBEsol": 204.61}, "shifts": [{"from": "free ZrCl4's Cl bonded to Zr", "eV": {"r²SCAN": -1.38, "HSE06": -1.4, "PBEsol": -1.4}, "initial-state_part_in_r²SCAN_eV": -0.5, "final-state_part_in_r²SCAN_eV": -0.88}], "in_r²SCAN": {"bader_charge_without_and_with_the_hole_e": [-0.58, 0.1], "species'_gain_of_bader_electrons_with_the_hole": 0.06, "range_of_the_like_atoms'_initial-state_shifts_from_this_one_eV": [-0.06, 0.13], "correction_for_the_hole's_images_already_included_eV": 2.48}}, {"line": "F 1s", "atom": "F3", "which_is": "surface F bonded to Si, and to Zr of the species", "atoms_like_it_with_itself": 1, "bond_lengths_ang": {"Si": [1.63], "species Zr": [2.42]}, "height_over_the_clean_face's_outermost_heavy_atom_ang": 0.0, "binding_energy_eV": {"r²SCAN": 692.48, "HSE06": 692.42, "PBEsol": 692.31}, "in_r²SCAN": {"bader_charge_without_and_with_the_hole_e": [-0.88, -0.08], "correction_for_the_hole's_images_already_included_eV": 2.2}}], "agreement_of_the_functionals": {"shifts_whose_sign_they_agree_on": 2, "shifts_whose_sign_they_disagree_on": 0, "their_mean_span": "0.04 eV, or 3% of the shifts' mean size"}, "clean_face's_top_atoms'_binding_energies_in_r²SCAN_eV": ["F bonded to Si, 0.0 Å deep: 691.83"], "structure": {"about": "In Å, with z along the outward normal. The atoms with lines are numbered, and the rest of the species and the slab's nearest atoms follow.", "cell_ang": [[13.158, 0.0, 0.0], [-6.579, 11.395, 0.0], [0.0, 0.0, 23.0]], "atoms": ["Zr1 0.00 0.00 0.00", "Cl2 0.13 2.30 -0.36", "F3 0.39 0.03 -2.39", "Cl -0.53 -0.08 2.26", "Cl 2.05 -1.11 -0.03", "Cl -1.86 -1.17 -0.89", "Si 1.34 0.04 -3.71", "H -1.97 0.59 -2.89", "N 2.36 -1.32 -3.54", "N 2.28 1.44 -3.72", "N 0.38 0.06 -5.12", "H -0.46 -2.55 -2.84", "N -1.81 1.17 -3.71", "H 2.72 1.71 -2.85", "H -3.84 -2.10 -2.85", "N 0.02 -2.75 -3.71", "F -4.39 0.08 -2.41", "Si -1.35 0.27 -5.09", "F -2.06 -4.06 -2.41", "F -2.09 3.58 -2.42", "F 2.24 3.88 -2.42", "Si 1.71 -2.90 -3.68", "F 4.51 -0.24 -2.41", "F 2.21 -3.71 -2.41"]}, "run_times": ["the ground state of a slab in VASP, in PBEsol and then r²SCAN and then HSE06, with its answer to a field (146 atoms): 1,092 s on 16 vCPUs (AMD EPYC).", "a core hole of a slab in VASP, in PBEsol and then r²SCAN and then HSE06, 3 runs (146 atoms): 749 to 1,445 s each on 16 vCPUs (AMD EPYC, Intel Xeon).", "a core hole of a slab in VASP, in r²SCAN and then HSE06 (146 atoms): 1,276 s on 16 vCPUs (AMD EPYC)."]}